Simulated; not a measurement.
{"formula": "EuCu3Mn4O12", "space_group": "Im-3", "property": "optical response and colour of a metal", "method": {"name": "r²SCAN+U (U = 3 eV on Cu and 1.7 eV on Mn)", "program": "dft", "known_error": "In our tests on 21 metals, its reflectance near 633 nm missed the measured one by 4 percentage points in the median, but by 19 to 28 in copper, TiN and AuAl₂, and in an earlier test by 38 in VN."}, "notes": ["The spectrum is that of independent particles, without local fields or spin–orbit coupling. The free electrons' damping isn't calculated, but taken as 0.1 eV. The transitions between bands are smeared by 0.1 eV, and their lifetimes, which would smooth peaks and dips, are left out.", "A reflectance is a flat surface's at normal incidence, and the colour is that of its mirror reflection in daylight. They and ε are means over polarisations. The film is free-standing and has that mean ε, and the sunlight is AM1.5G. The sphere is far smaller than the wavelength, and a value for a range is a mean over photon energy. The dip is the lowest clear local minimum from 390 to 750 nm, and its place is only rough.", "These are the figures of the magnetic order that is given, and can change much with that order. The plasma energy and colour can be far off if the moments are false. r²SCAN+U misplaces the f levels of Eu, so the transitions from or to them are unreliable.", "The lowest plasmon is taken as the first energy at which ε₁ rises through zero with an ε₂ under 2, or under 5 if that zero is sharp.", "The remaining notes are on the crystal's structure and ground state.", "r²SCAN puts Eu's filled 4f levels too high, which narrows the gap of a compound of divalent Eu or closes it, and its volume can be 5% too small. It also binds trivalent Eu too weakly, by about 0.6 eV for each Eu atom beyond its usual error, in our test against measurement.", "r²SCAN+U can choose the wrong magnetic order, or give one to a crystal that really has none."], "caution": "The crystal's structure or ground state is in some doubt; see the notes after the results.", "structure": {"cell": {"a": 7.273}, "sites": [["Eu", "2a", 0, 0, 0], ["Cu", "6b", 0, 0.5, 0.5], ["Mn", "8c", 0.25, 0.25, 0.25], ["O", "24g", 0, 0.1807, 0.3002]], "relaxed_in": "r²SCAN+U (U = 3 eV on Cu and 1.7 eV on Mn)", "starting_structure": "a calculated one from the Materials Project"}, "values": {"unscreened_plasma_energy_of_free_electrons_eV": 1.96, "lowest_plasmon_eV": null, "interband_onset_eV": null, "reflectance_percent": {"450 nm": 30, "550 nm": 24, "633 nm": 24, "650 nm": 24}, "permittivity_at_633_nm": {"ε1": 6.6, "ε2": 3.9}, "dip_in_reflectance": {"wavelength_nm": 600, "reflectance_percent": 23}, "interband_ε2": {"0.5 eV": 4.3, "0.75 eV": 1.7, "1 eV": 1.1, "1.25 eV": 1.3, "1.5 eV": 2.5, "2 eV": 3.7, "3 eV": 7.3, "5 eV": 6.3}, "colour_CIELAB": {"L*": 56, "a*": 2, "b*": -9, "C*": 9}, "sunlight_absorbed_by_an_opaque_piece_percent": 74, "daylight_through_a_10_nm_film_percent": 65, "absorption_of_a_small_sphere_in_water_um2_per_um3": {"400 to 700 nm": 8.0, "700 to 1350 nm": 2.9}, "mean_interband_ε2_from_800_to_2500_nm": 1.8}, "ground_state": {"method": "r²SCAN+U", "program": "dft", "energy_above_hull_meV_per_atom": 0, "magnetic_order": "ferrimagnetic", "kind_of_order_is_decided_in_this_method": false}, "notes_on_the_results": {"notes": ["The mean ε₁ first rises through zero at 0.77 eV, but with an ε₂ of 2.4 that is too damped to count as a plasmon. With such a loss a zero counts only if its width is under a fifth of its energy, and this one's width is 0.20 eV, which depends on the assumed damping. The mean ε has no plasmon up to 24 eV.", "Up to 8 eV, the mean ε₂ of the transitions between bands has local peaks of 4.6 at 1.8 eV, 8.0 at 4.3 eV and 3.7 at 7.2 eV. It is already over 1 at 0.3 eV, the lowest energy that is looked at, so no onset is given.", "Between 0.5 and 5 eV, a small sphere of it in water absorbs with its most prominent peak at 0.68 eV, where its cross-section for each volume is 19 μm² per μm³ and ε is −2.4 + 3.5i. By 5 eV that cross-section has risen further, to 60. The sphere's plasmon needs ε₁ near −3.5 and a small ε₂.", "The remaining notes are on the crystal's structure and ground state.", "Its Eu has a moment of about 6 μB, which marks it as trivalent, or nearly so. The real trivalent ion has no moment in its ground state, since its orbital moment, which is left out here, cancels its spin. r²SCAN+U also puts its one empty majority-spin 4f level at or just above the Fermi level, which closes any real gap or makes it far too narrow.", "The magnetic order is undecided, since the states that were compared may fill their orbitals differently.", "The crystal comes out as a metal with its U, which suits insulators: a U favours moments, and an order of charges or orbitals that would open a gap can be missed."]}, "run_times": {"this_property": ["r²SCAN+U single point with independent-particle optics (20 atoms, 8×8×8 k-mesh, 98 empty bands, spin-polarised): 29 min on 16 vCPUs (AMD EPYC)."]}}